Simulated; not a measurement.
{"formula": "Ag2Cu2AsO6", "space_group": "C2/m", "property": "band gap", "method": {"name": "HSE06, without phonons or spin–orbit coupling", "program": "The DFT code, with its own PAW data", "known_error": "In our tests on nine magnetic oxides of copper, HSE06's gap was always wider than the measured one, by 1.4 eV on average."}, "notes": ["HSE06 can hold up moments and open a false gap in a compound of more than divalent copper that is really a metal.", "The remaining notes are on the crystal's structure and ground state.", "r²SCAN binds monovalent Cu in oxides too weakly against divalent Cu and the metal, by about 0.1 eV for each Cu atom in our test against measurement. So it makes Cu₂O unstable against CuO and Cu, though the real one is stable.", "Without a U, r²SCAN can turn an insulating oxide or halide with moments into a metal.", "r²SCAN can give a metal moments that are too large, or that the real one lacks, and can choose the wrong order."], "caution": "The crystal's structure or ground state is in some doubt; see the notes after the results.", "structure": {"cell": {"a": 5.141, "b": 8.696, "c": 6.095, "beta": 88.92}, "sites": [["Ag", "4g", 0, 0.1639, 0], ["Cu", "4h", 0, 0.3349, 0.5], ["As", "2c", 0, 0, 0.5], ["O", "4i", 0.3085, 0, 0.3447], ["O", "8j", 0.1366, 0.1562, 0.6705]], "relaxed_in": "r²SCAN", "starting_structure": "a calculated one from the Alexandria database"}, "values": {"band_gap_eV": 0.71, "gap_type": null, "least_direct_gap_eV": null, "sizes_of_the_largest_moments_within_atomic_spheres_μB": {"Cu": 0.99, "O": 0.23}}, "ground_state": {"method": "r²SCAN", "program": "dft", "energy_above_hull_meV_per_atom": 43, "band_gap_eV": 0.0, "magnetic_order": "antiferromagnetic", "kind_of_order_is_decided_in_this_method": false}, "notes_on_the_results": {"notes": ["The band edges were sought over the whole zone, but the least direct gap wasn't.", "HSE06's state is the lowest that the DFT code found in a search among other orbitals, spin states and valences, in the ground state's cell and magnetic order.", "It lies 5.7 meV per atom below the state that HSE06 reaches without a search, which over the whole zone has no gap, or one under 0.05 eV.", "Atoms of Cu whose moments are alike in size in r²SCAN, at about 0.83 μB, have from 0.79 to 0.99 μB in it.", "Its electrons have less symmetry than the structure, which wasn't relaxed in that state.", "A distortion would probably widen the gap.", "The search can miss a lower state, and doesn't try orders of the charges or orbitals that need a larger cell.", "The gap is from a k-mesh of 54 points, and changes by under 1% on one of 144.", "The structure was relaxed as a metal's, since r²SCAN leaves it no gap.", "The remaining notes are on the crystal's structure and ground state.", "The magnetic order is undecided, since the lowest states are too close to rank with confidence."]}, "run_times": {"this_property": ["HSE06 single point (22 atoms, 54 k-points, spin-polarised): 62 s on 16 vCPUs (Intel Xeon).", "HSE06 search for a lower state of the electrons (22 atoms, 54 k-points, spin-polarised): 12 min on 16 vCPUs (Intel Xeon).", "HSE06 single point with a search for the band edges (22 atoms, 54 k-points, spin-polarised): 83 s on 16 vCPUs (Intel Xeon).", "HSE06 single point with a search for the band edges, on a denser k-mesh (22 atoms, 144 k-points, spin-polarised): 3.3 min on 16 vCPUs (Intel Xeon).", "HSE06 single point, repeated for the band edges of the state without a search (22 atoms, 54 k-points, spin-polarised): 3.4 min on 16 vCPUs (Intel Xeon).", "HSE06 single point for the band edges of the state without a search (22 atoms, 54 k-points, spin-polarised): 3.2 min on 16 vCPUs (Intel Xeon).", "Together these used 6.4 vCPU-hours."]}}